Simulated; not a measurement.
{"formula": "YMgFe4", "space_group": "F-43m", "property": "magnetic ground state among collinear orders", "method": {"name": "r²SCAN", "program": "dft", "known_error": "On metals of V to Ni other than oxides and halides in our tests, it told rightly whether a magnet has a net moment or is an antiferromagnet in 82 of 96, made strong magnets' net moments 14% too large on average, and gave moments to 13 of 22 that have no magnetic order. Its competing phases and elements may have used any of our builds. Put on one zero, their energies agreed within 0.13 meV per atom in nine of ten, but about one magnetic run in fifty ended in another state."}, "notes": ["The moments are spins alone, and a site's is that within a sphere whose radius is about 0.4 of its atom's shortest bond.", "Moments that are too large can reverse the polarisation's sign, as they do in iron.", "r²SCAN puts the magnetic metals Cr, Fe and Co too low in energy beside many of their compounds, so one that has been made can seem unstable, most of all where that element is among its competing phases.", "In our tests r²SCAN made most magnetic metals' net moments too large, a few by over half. A weak moment can be several times too large, and even a large one may not be real."], "caution": "Some of these results are doubtful; see the notes after them.", "values": {"magnetic_order": "ferromagnetic", "kind_of_order_is_decided_in_this_method": true, "net_moment_μB_per_formula_unit": 9.14, "magnetisation_T": 1.13, "site_moments_μB": {"Y": -0.39, "Mg": -0.19, "Fe": 2.68}, "spin_polarisation_at_fermi_level_percent": -49, "list_of_orders": [{"order": "parallel spins", "energy_meV_per_magnetic_atom": 0}, {"order": "spins opposed in none of the Fe–Fe pairs at 2.54 Å and half at 2.56 Å", "energy_meV_per_magnetic_atom": 50}, {"order": "spins opposed in none of the Fe–Fe pairs at 2.54 Å and 2/3 at 2.56 Å", "energy_meV_per_magnetic_atom": 79}, {"order": "spins opposed in 2/3 of the Fe–Fe pairs at 2.54 Å and none at 2.56 Å", "energy_meV_per_magnetic_atom": 104}]}, "structure": {"cell": {"a": 7.217}, "sites": [["Y", "4a", 0, 0, 0], ["Mg", "4c", 0.25, 0.25, 0.25], ["Fe", "16e", 0.6254, 0.6254, 0.6254]], "relaxed_in": "r²SCAN", "starting_structure": "a calculated one, made by putting other elements into a structure from the Materials Project or the Crystallography Open Database and relaxing it with the learned potential PET-OMat"}, "ground_state": {"method": "r²SCAN", "program": "dft", "energy_above_hull_meV_per_atom": 108}, "notes_on_the_results": {"notes": ["By their coarse meshes of k-points, the list's energies can be several meV off.", "The polarisation is averaged over about 0.1 eV, and is negative since it favours the minority spin.", "The opposed moments on Y are too small to count in the order's name, and over 0.5 μB they would make it ferrimagnetic.", "This is the lowest state found from nine collinear starts. The list's distances and energies, per Fe, are from rougher runs with fewer k-points, on the structure relaxed from parallel spins. With the two compared states relaxed and with the full k-points, the best other state lies 34 meV per Fe higher. The list leaves out further states, from +113 up."]}}